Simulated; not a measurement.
{"property": "capture of carriers at a defect's level", "host": "rock-salt MgO", "formula": "MgO", "space_group": "Fm-3m", "defect": "Co on a site of Mg", "symbol": "Co_Mg", "level": "(+1/0)", "method": "Every value is calculated by DFT, and not measured, in our plane-wave PAW DFT code. Each is under its method's name: the screened hybrid HSE06; DD-r²SCAN, which is r²SCAN with a share of 1/ε∞ = 0.333 of unscreened exact exchange; the middle-range hybrid HISS; or plain r²SCAN, whose gap is too narrow. The cell has 160 sites, on r²SCAN's lattice, with one mean-value k-point and smooth cutoffs centred on 510 eV (HSE06 and HISS) and 540 eV (DD-r²SCAN and r²SCAN). Each charge's start came from a search of many sites, shapes and spins in r²SCAN and HSE06. HSE06 relaxed those starts. To find two states that a downhill path joins, one charge's structure is then given the other charge and relaxed. Each method relaxed both states at those spins, and followed each along the line through the minima, with closed shells kept unpolarised. Lower electronic states were searched for at both minima's structures, and not at the other points. The points take a looser SCF tolerance than the default, which moved a test's energy by under 0.2 meV. Where the carrier leaves its orbital on the defect, the difference of the two curves is extended as a straight line. Levels have Kumagai and Oba's correction (Phys. Rev. B 89, 195205), and count from that method's own band edges. The ions beyond the cell are added, as a second vibration that a point charge displaces, to the relaxation energies, Huang–Rhys factors, light, barriers and cross-sections. Cross-sections follow Alkauskas, Yan and Van de Walle (Phys. Rev. B 90, 075202), on each method's anharmonic curves. All take HSE06's electron–phonon coupling with the bands within 26 meV of the edge, uncorrected for the cell's charge, and a point charge's Sommerfeld factor at HSE06's harmonic mean mass. That analysis is by our own code. There is no spin–orbit coupling, dispersion term, vibrational entropy or narrowing of the gap by vibrations.", "lab_check": {"result": "This kind missed most of the marks that were set before it was compared with measurements. Only its levels passed. The figures are HSE06's, mostly for Si, Ge and GaN, and no gate oxide or silicon nitride was checked.", "levels": "Passed in HSE06 and DD-r²SCAN, and missed in the other two. 55 of 57 were found, and missed by 0.13 eV on average (10% of the gap), and by up to 0.67. DD-r²SCAN's missed by 0.13, HISS's by 0.18 and r²SCAN's by 0.28. Differences within a host missed by 0.14 eV, which is 90% of their mean size, though those over 0.2 eV had the right sign in 93% of pairs. The only three in oxides (Ga₂O₃ and ZnO) were all about 0.4 eV too shallow (34 to 71% of their depth). HSE06's gaps of GaN and AlN are 8% too narrow, and the other hybrids' 5 to 16% too wide. Oxides' gaps may be further off.", "relaxation_energies": "Missed. 20 were too large by 0.17 eV on average (53% of the measured mean), as an offset and not a factor, and the other hybrids' were larger still. In GaN about 0.07 eV of that comes from how the measured ones are defined. Changes within a host were good to 28%, and those over 0.1 eV had the right sign in 96% of pairs. Ten phonon energies were 37% too low, largely as they leave out the ions beyond the cell.", "light": "Missed. All 16 energies were too low, by 0.45 eV on average (17%; DD-r²SCAN's missed by 12% and HISS's by 11%) and by up to 1.3 in ZnO, though changes over 0.2 eV within a host all had the right sign. Ten widths in GaN were within 11% on average, but their order was unreliable.", "cross_sections": "Missed badly. 30 of 44 got a value. The 16 that release under three times their relaxation energy were off by a median factor of 10, and by up to 10⁵. The other 14 were off by a median factor of about 6,000, and by up to 10¹⁰ or more, nearly all too low, as were all 7 at attractive centres.", "barriers": "Missed. The cross-sections' own had a value for only 11, which missed by 0.02 eV on average, or as much as their size. Of the 16 classical barriers on the curves, 8 were under 0.1 eV, and the rest were 0.12 to 2.3 eV. So a high barrier or a small cross-section here doesn't show that the real capture is slow."}, "known_error": "A random sample, of 69 levels of 25 defects, was repeated in HSE06 in a cell about twice as large, at one k-point. In gaps over 2 eV the levels moved by 0.3% of the gap on average, the relaxation energies by 1.5% of their mean and the barriers by 5% of theirs. In narrower gaps those were 1.3%, 7% and 27%, the last mostly in a few cases. Cross-sections typically moved under twofold, but at worst by over 10⁵ (in Ge). By the later, fuller set of those repeats, about one in nine distances between the minima, and one in seven Huang–Rhys factors, moved by 10% or more. Searching 26 crossings in all coordinates changed their barriers by about 20% of their mean, and lowered 5 by over 0.1 eV. In a small cell, VASP's HSE06 repeated 172 sums of the two relaxation energies to 0.3% of their mean in the wider gaps, and to 0.5% in the narrower. In one more it ended in another electronic state, and was 55% higher. A barrier that rests on an extended curve is rough. Searching 47 defects again, with three times the random moves, found a state that was over 0.1 eV lower at 5 of their 154 stable charges (3%), all in oxides.", "definitions": "Q is the mass-weighted distance along the straight line from the higher charge's minimum (x = 0) to the lower's (x = 1). A charge's relaxation energy is its energy at the other's structure above its own minimum. Its phonon energy is from the cell's curvature along Q about that minimum, and its Huang–Rhys factor counts the phonons in its relaxation. A barrier on the curves is the least classical energy at which the two states meet, with the carrier at its band's edge. Tunnelling or a crossing off the line can make a real activation energy far lower, and a repulsive centre's field adds to it. Marcus's is (released − λ)²/4λ, for the mean relaxation energy λ, where the two are within twofold. A capture is inverted if it releases more than the final charge's relaxation energy. Light's energies are vertical ones, between the level and that band's edge. They're given where they lie in the gap and both charges keep the carrier on the defect, and don't show that it glows. A width is at half height, for a Gaussian. It takes one vibration along the line for all those in the cell, and so is narrower than they would give wherever soft and stiff ones both take part. A cross-section is for direct capture by many phonons alone, into one final structure, and is the coefficient over √(3kT/m), with the density-of-states mass. It leaves out capture through excited or hydrogen-like states, other vibrations, Auger capture and light, so a real one can be far larger. The carrier is taken to be in its band, though many oxides trap holes by themselves. A host's atom between the sites, with an empty site beside it, has sometimes just swung aside by about 1 Å, with its bonds whole. A small v is a vacancy.", "notes_with_values_in_HSE06_unless_they_name_another_method": ["Some of these results are doubtful; see the notes after them."], "band_gap_eV": {"HSE06": 6.54, "DD-r²SCAN": 8.62, "HISS": 7.81, "r²SCAN": 5.69}, "level_above_valence_band_eV": {"HSE06": 1.4, "DD-r²SCAN": 1.97, "HISS": 1.7, "r²SCAN": 1.11}, "distance_between_the_minima_u½Å": {"HSE06": 1.56, "DD-r²SCAN": 1.54, "HISS": 1.64, "r²SCAN": 1.43}, "longest_move_of_an_atom_Å": {"HSE06": 0.17, "DD-r²SCAN": 0.17, "HISS": 0.18, "r²SCAN": 0.15}, "part_of_each_relaxation_energy_from_ions_beyond_the_cell_eV": 0.42, "states": [{"charge": 1, "net_spin_μB": 2, "structure_in_HSE06": "One Co lies on a 6-fold site of Mg, with 6 O at 1.96 to 2.13 Å.", "relaxation_energy_eV": {"HSE06": 1.33, "DD-r²SCAN": 1.4, "HISS": 1.47, "r²SCAN": 1.15}, "phonon_energy_meV": {"HSE06": 61, "DD-r²SCAN": 62, "HISS": 63, "r²SCAN": 59}, "Huang_Rhys_factor": {"HSE06": 20.0, "DD-r²SCAN": 20.0, "HISS": 21.0, "r²SCAN": 17.0}}, {"charge": 0, "net_spin_μB": 3, "structure_in_HSE06": "One Co lies on a 6-fold site of Mg, with 6 O at 2.12 Å.", "relaxation_energy_eV": {"HSE06": 1.59, "DD-r²SCAN": 1.64, "HISS": 1.75, "r²SCAN": 1.37}, "phonon_energy_meV": {"HSE06": 63, "DD-r²SCAN": 65, "HISS": 64, "r²SCAN": 62}, "Huang_Rhys_factor": {"HSE06": 23.0, "DD-r²SCAN": 24.0, "HISS": 26.0, "r²SCAN": 20.0}}], "electron_capture": {"reaction": "Co_Mg(+1) + e⁻ → Co_Mg(0)", "centre": "attractive", "energy_released_eV": {"HSE06": 5.14, "DD-r²SCAN": 6.66, "HISS": 6.11, "r²SCAN": 4.59}, "barrier_on_the_curves_eV": {"DD-r²SCAN": "over 2.5", "HISS": "over 2.5"}, "Marcus's_barrier_eV": {"HSE06": 2.33, "DD-r²SCAN": "over 2.5", "HISS": "over 2.5", "r²SCAN": 2.19}, "emitted_light_eV": {"HSE06": 3.55, "DD-r²SCAN": 5.01, "HISS": 4.35, "r²SCAN": 3.21}, "its_width_at_0_K_eV": {"HSE06": 0.81, "DD-r²SCAN": 0.84, "HISS": 0.85, "r²SCAN": 0.75}, "absorbed_light_that_frees_the_carrier_eV": {"HSE06": 6.47, "DD-r²SCAN": 8.06, "HISS": 7.57}, "doubts_on_the_cross_section": "In HSE06 the capture releases over three times its relaxation energy, where one vibration gives far too little, and other routes usually take over. The coupling along the line is very weak, as it is where symmetry forbids it, so other vibrations, or a band just past the edge, may carry the capture. The coupling is that of one of several orbitals of nearly the same energy, so the carrier's own may differ. An attractive centre often captures much faster through its hydrogen-like states.", "direct_multiphonon_cross_section_at_300_K_cm²": {"HSE06": "under 1e-24", "DD-r²SCAN": "under 1e-24", "HISS": "under 1e-24", "r²SCAN": "under 1e-24"}, "in_HSE06": {"coupling_eV_per_u½Å": 0.0006, "coupling_taken_at": "Co_Mg(0)", "Sommerfeld_factor_at_300_K": 9.9}}, "hole_capture": {"reaction": "Co_Mg(0) + h⁺ → Co_Mg(+1)", "centre": "neutral", "energy_released_eV": {"HSE06": 1.4, "DD-r²SCAN": 1.97, "HISS": 1.7, "r²SCAN": 1.11}, "barrier_rests_on_an_extended_curve_in": "HSE06, DD-r²SCAN and HISS", "barrier_on_the_curves_eV": {"HSE06": 0.0, "DD-r²SCAN": 0.06, "HISS": 0.01, "r²SCAN": 0.0}, "Marcus's_barrier_eV": {"HSE06": 0.0, "DD-r²SCAN": 0.03, "HISS": 0.0, "r²SCAN": 0.0}, "emitted_light_eV": {"HSE06": 0.07, "DD-r²SCAN": 0.57, "HISS": 0.24}, "absorbed_light_that_frees_the_carrier_eV": {"HSE06": 2.99, "DD-r²SCAN": 3.61, "HISS": 3.46, "r²SCAN": 2.48}, "doubts_on_the_cross_section": "The coupling along the line is very weak, as it is where symmetry forbids it, so other vibrations, or a band just past the edge, may carry the capture.", "direct_multiphonon_cross_section_at_300_K_cm²": {"HSE06": 5.9e-19, "DD-r²SCAN": 1.8e-19, "HISS": 5e-19, "r²SCAN": 5.2e-19}, "its_range_among_the_hybrids_in_decades": 0.5, "in_HSE06": {"coupling_eV_per_u½Å": 0.0003, "coupling_taken_at": "Co_Mg(+1)", "Sommerfeld_factor_at_300_K": 1.0, "coefficient_at_300_K_cm³_per_s": 4.6e-12, "cross_section_cm²": {"150 K": 8.6e-19, "450 K": 4.5e-19}, "its_activation_energy_near_300_K_eV": -0.02}}, "agreement_between_methods": {"the_level_lies": {"in the gap's lower half": "HSE06, DD-r²SCAN, HISS and r²SCAN"}, "the_lower_barrier_on_the_curves_is": {"the hole's": "HSE06, DD-r²SCAN, HISS and r²SCAN"}, "the_electron's_capture_is": {"inverted": "HSE06, DD-r²SCAN, HISS and r²SCAN"}, "the_hole's_capture_is": {"inverted": "HSE06, DD-r²SCAN and HISS", "not inverted": "r²SCAN"}, "range_of_λ_among_the_hybrids_as_percent_of_its_mean": 10}, "atoms_in_HSE06": {"orbital_that_takes_the_carrier": "By Löwdin's projections at x = 0.5 and one k-point, which can make like atoms differ, it has 46% on Co1 (mostly d), 14% on O1 (mostly p), 14% on O2 (mostly p), 9% on O3 (mostly p) and 9% on O4 (mostly p), and 0% on the half of the atoms that is furthest from the defect.", "bonds_and_near_distances_that_change_most_Å_from_+1_to_0": ["Mg4–O2 2.287 → 2.088", "Mg3–O1 2.287 → 2.088", "Mg2–O4 2.287 → 2.088", "O3–Mg1 2.287 → 2.088", "O2–Co1 1.956 → 2.125", "O1–Co1 1.956 → 2.125"], "columns": "atom | place at x = 0, in Å from the defect's middle | move to x = 1, in Å | moments at x = 0 and 1, in μB | Bader charges likewise", "nearest_atoms": ["Co1 | 0.00 0.00 0.00 | 0.00 0.00 0.00 | 1.88 2.67 | 1.57 1.32", "Mg1 | 4.24 0.00 0.00 | -0.03 0.00 0.00 | 0.00 0.00 | 1.74 1.74", "Mg2 | -4.24 0.00 0.00 | 0.03 0.00 0.00 | 0.00 0.00 | 1.74 1.74", "Mg3 | 0.00 0.00 -4.24 | 0.00 0.00 0.03 | 0.00 0.00 | 1.74 1.74", "Mg4 | 0.00 0.00 4.24 | 0.00 0.00 -0.03 | 0.00 0.00 | 1.74 1.74"]}, "curves_in_HSE06": {"columns": "x | Q in u½Å | the cell's energy in eV above its own minimum, of Co_Mg(+1) | of Co_Mg(0). Brackets mark a point that the curve leaves out, as one charge's electrons are changing their state there or before it, and a dash one that wasn't obtained.", "points": ["-1.36 | -2.12 | 2.636 | 7.403", "-1.04 | -1.62 | 1.428 | 5.299", "-0.71 | -1.11 | 0.624 | 3.594", "-0.37 | -0.58 | 0.162 | 2.250", "0.00 | 0.00 | 0.000 | 1.167", "0.25 | 0.39 | 0.065 | 0.649", "0.50 | 0.78 | 0.246 | 0.286", "0.75 | 1.17 | 0.530 | 0.071", "1.00 | 1.56 | 0.905 | 0.000", "1.35 | 2.11 | (1.474) | 0.142", "1.72 | 2.69 | – | 0.610", "2.08 | 3.25 | – | 1.419", "2.43 | 3.80 | – | 2.631"]}, "host_crystal": {"primitive_cell_Å": ["2.1019 -2.1019 0.0000", "-2.1019 0.0000 -2.1019", "2.1019 2.1019 0.0000"], "supercell_matrix": [[1, 4, 5], [-1, -2, 3], [3, -2, -1]], "nearest_image_Å": 12.6, "means_over_directions_in_r²SCAN": {"optical_permittivity": 3.01, "static_permittivity": 9.8, "mean_longitudinal_optical_phonon_meV": 89}, "masses_of_one_band_and_valley_in_HSE06": {"electron": {"density_of_states": 0.36, "harmonic_mean": 0.36}, "hole": {"density_of_states": 2.3, "harmonic_mean": 0.86}}}, "notes_on_the_results": {"notes_with_values_in_HSE06_unless_they_name_another_method": ["This Co_Mg(+1) lies 0.32 eV above the lowest that was found at that charge, which has a net spin of 0 μB against this one's 2. The level between the two charges' lowest states is at 1.72 eV from the valence band's edge.", "At its own structure Co_Mg(+1) has a lower electronic state than the one whose values are given: by 0.12 eV in HSE06 (net spin 0 μB), 0.46 eV in DD-r²SCAN (net spin 4 μB), 0.12 eV in HISS (net spin 0 μB) and 0.39 eV in r²SCAN (net spin 0 μB).", "At the other charge's structure Co_Mg(+1) has a lower electronic state than the one whose values are given: by 0.43 eV in HSE06 (net spin 4 μB), 0.70 eV in DD-r²SCAN (net spin 4 μB), 0.43 eV in HISS (net spin 4 μB) and 0.35 eV in r²SCAN (net spin 0 μB).", "One carrier changes the net spin by only 1 μB, so no single capture joins the two charges' lowest states.", "In DD-r²SCAN the carrier changes its orbital on the defect between the minima. The curves keep to one orbital, so barriers beyond that change are less sure."]}, "run_times": ["HSE06 relaxation and search for lower electronic states in our DFT code, 4 runs (160 atoms): 49 to 97 s each on one H100.", "HSE06 in our DFT code: both charges' relaxations, the points of both curves, and the searches for lower electronic states (160 atoms): 478 s on one H100.", "HSE06 relaxation of the perfect supercell, and band edges in the primitive cell, in our DFT code (160 atoms): 14 s on one H200.", "HSE06 electron–phonon couplings with the band edges in our DFT code (160 atoms): 248 s on one H100.", "DD-r²SCAN in our DFT code: both charges' relaxations, the points of both curves, and the searches for lower electronic states (160 atoms): 633 s on one H100.", "DD-r²SCAN relaxation of the perfect supercell, and band edges in the primitive cell, in our DFT code (160 atoms): 20 s on one H200.", "HISS in our DFT code: both charges' relaxations, the points of both curves, and the searches for lower electronic states (160 atoms): 573 s on one H100.", "HISS relaxation of the perfect supercell, and band edges in the primitive cell, in our DFT code (160 atoms): 35 s on one H200.", "r²SCAN in our DFT code: both charges' relaxations, the points of both curves, and the searches for lower electronic states (160 atoms): 2,738 s on 32 vCPUs (AMD EPYC 9755).", "r²SCAN relaxation of the perfect supercell, and band edges in the primitive cell, in our DFT code (160 atoms): 13 s on 32 vCPUs (AMD EPYC)."]}